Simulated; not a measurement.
{"formula": "CoSi", "space_group": "P2_1/c", "property": "plasma frequency and Fermi velocity", "method": {"name": "r²SCAN", "program": "The DFT code and BoltzTraP2 26.3.1", "known_error": "In our tests on 28 metals, its plasma frequencies missed the measured ones by 13% in the median and were mostly too high, most of all in the magnets Fe and FeSn, at 1.7 and 2.6 times the measured."}, "notes": ["BoltzTraP2 interpolated the bands from 689 irreducible k-points. The sums over the Fermi surface are at 300 K, without spin–orbit coupling. The plasma frequency is Drude's, unscreened. All electrons are taken to have one mean free path λ, which isn't calculated. Correlations that make electrons heavier are left out.", "The remaining notes are on the crystal's structure and ground state.", "r²SCAN puts the magnetic metals Cr, Fe and Co too low in energy beside many of their compounds, so one that has been made can seem unstable, most of all where that element is among its competing phases."], "caution": "Some of these results are doubtful; see the notes after them.", "values": {"plasma_frequency_eV": 1.15, "rms_fermi_velocity_1e5_m_per_s": 2.37, "resistivity_times_mean_free_path_1e-16_ohm_m2": 101, "lowest_plasma_frequency_eV": 1.01, "highest_plasma_frequency_eV": 1.33, "resistivity_times_mean_free_path_along_best_axis_1e-16_ohm_m2": 69.1, "resistivity_times_mean_free_path_along_worst_axis_1e-16_ohm_m2": 141}, "structure": {"cell": {"a": 4.317, "b": 4.336, "c": 5.139, "beta": 118.69}, "sites": [["Co", "4e", 0.1969, 0.1482, 0.3987], ["Si", "4e", 0.3041, 0.6496, 0.5848]], "relaxed_in": "r²SCAN", "starting_structure": "a calculated one from the Alexandria database"}, "ground_state": {"method": "r²SCAN", "program": "dft", "energy_above_hull_meV_per_atom": 29, "magnetic_order": "none"}, "notes_on_the_results": {"notes": ["The plasma frequency is 1.33 eV at 8° from the normal to the ab plane, 1.10 at 8° from a and 1.01 along b, with a root mean square of 1.15. On their own k-mesh, these sums have 0.096 states per eV and atom at the Fermi level.", "The resistivity times λ is 69.1 × 10⁻¹⁶ Ω m² at 13° from c, 125 along b and 141 at 13° from the normal to the bc plane, with a harmonic mean of 101.", "In this method it has few carriers, whose number rests on a slight overlap of the bands, so these figures are only rough.", "The remaining notes are on the crystal's structure and ground state.", "The crystal lies 29 meV per atom above another structure of this formula, a measured one (COD 1010036) in space group P2_13."]}, "run_times": {"this_property": ["r²SCAN single point with band energies, 3 runs (8 atoms, 560 k-points): from 7 s (bands at 320 k-points) to 15 s (bands at 689 k-points) on 16 vCPUs (AMD EPYC), summing to 31 s.", "BoltzTraP2, band interpolation and Boltzmann transport, 2 runs (8 atoms): 3 s (3 bands, 248 irreducible k-points) and 4 s (4 bands, 689 irreducible k-points) on 4 vCPUs (AMD EPYC).", "Together these used 8.7 vCPU-minutes."]}}